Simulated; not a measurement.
{"formula": "Ce3Pa2PuN6", "space_group": "C2/m", "property": "relaxed structure and formation energy", "method": {"name": "r²SCAN", "program": "dft", "known_error": "On compounds of Pa to Cm in our tests, with or without rVV10, it missed over 50 measured formation enthalpies by 0.07 to 0.08 eV per atom and 147 volumes by 2.2% on average."}, "notes": ["A learned potential took the relaxation's first steps, and DFT finished it. No distortion of lower symmetry was looked for, except any that an order of spins or orbitals brings, so the crystal may be unstable against one.", "The values with spin–orbit coupling rest on a further run, with no atom moved and the spins started along c. All the others leave it out. With Pa to Cm we haven't tested the coupling's effect on the formation energy against measurement, and it can differ much between functionals and between programs.", "The hull is built from a list of measured and predicted phases of these elements, in the same method. Most of those were relaxed by a learned potential and then loosely by DFT, which in a few left the potential's cell as it was.", "In our tests the cohesive energies of Th to Cm missed by up to 1 eV per atom.", "The density takes Pu's mass number as 244.", "The states at the Fermi level are averaged over about 0.1 eV.", "A label such as Ce1 counts that element's sites, in the structure's order.", "Our list of phases has no other structure of this formula, so none was compared.", "Few compounds of Pa have been made, so a missing competing phase is likelier than usual.", "r²SCAN leaves the 4f electron of trivalent Ce at the Fermi level, which can make an insulator a metal. A partly filled 4f shell has several states in r²SCAN, and a calculation can end in one that is up to 0.1 eV per atom above the lowest.", "A partly filled 5f shell has several states in r²SCAN, and a calculation can end in one that is up to 0.1 eV per atom above the lowest, with another gap and another ranking of the magnetic orders. In our tests, r²SCAN's volumes for metals with moments on plutonium ran from 6% too small to 10% too large.", "The moments on plutonium are the spins alone, without the orbital moment, which opposes the spin and is usually as large or larger. The real moments on plutonium, and their order, may be quite different, and in many such metals they vanish. With five 5f electrons plutonium's real moment is about 1 μB at most, and with six it is zero, so a larger spin here doesn't mean a larger real moment.", "Protactinium and plutonium have no stable isotopes, so this crystal is radioactive.", "DFT can miss strong correlation in the 5f bands of protactinium and plutonium, so the real states at the Fermi level may be quite different.", "r²SCAN can give a metal moments that are too large, or that the real one lacks, and can choose the wrong order.", "The moment on Ce is the spin alone, without the orbital moment, which opposes the spin and is usually larger."], "values": {"formation_energy_eV_per_atom": -1.751, "energy_above_hull_meV_per_atom": 3, "cohesive_energy_eV_per_atom": 6.47, "band_gap_eV": 0.0, "states_at_fermi_level_per_eV_per_atom": 0.6, "unenhanced_sommerfeld_coefficient_mJ_per_K2_per_mol_of_atoms": 1.4, "density_g_per_cm3": 10.56, "volume_Å3_per_atom": 15.87, "magnetic_order": "antiferromagnetic", "kind_of_order_is_decided_in_this_method": true, "net_moment_μB_per_formula_unit": 0.0, "formation_energy_with_spin_orbit_eV_per_atom": -1.768, "band_gap_with_spin_orbit_eV": 0.0, "states_at_fermi_level_with_spin_orbit_per_eV_per_atom": 0.64, "dimensions_of_bonding": 3, "is_polar": false, "nearest_neighbours_Å": {"Pa–N": 2.39, "Pu–N": 2.49, "Ce–N": 2.55}, "neighbours": {"Ce1": "6 N (2 at 2.55 and 4 at 2.64 Å), 6 Ce (4 at 3.54 and 2 at 3.57 Å), 4 Pa at 3.56 Å and 2 Pu at 3.56 Å [CeN₆ octahedron, angles 85 to 95°]", "Ce2": "6 N (2 at 2.55, 2 at 2.62 and 2 at 2.64 Å), 6 Ce (1 at 3.51, 2 at 3.54 and 3 at 3.57 Å), 2 Pu at 3.55 Å and 4 Pa (2 at 3.56 and 2 at 3.57 Å) [CeN₆ octahedron, angles 84 to 96°]", "Pa": "6 N (4 at 2.39 and 2 at 2.40 Å), 3 Pa at 3.55 Å, 3 Pu at 3.55 Å and 6 Ce (4 at 3.56 and 2 at 3.57 Å) [PaN₆ octahedron, angles 84 to 94°]", "Pu": "6 N (2 at 2.49 and 4 at 2.50 Å), 6 Ce (4 at 3.55 and 2 at 3.56 Å) and 6 Pa at 3.55 Å [PuN₆ octahedron, angles 84 to 96°]", "N1": "2 Pa at 2.39 Å, 1 Pu at 2.49 Å and 3 Ce (1 at 2.55 and 2 at 2.62 Å)", "N2": "2 Pa at 2.39 and 2.40 Å, 1 Pu at 2.50 Å and 3 Ce (1 at 2.55 and 2 at 2.64 Å)"}, "lowest_mixture_of_other_formulas": [{"formula": "Ce2PaN3", "space_group": "Fddd", "share_of_atoms": 0.75, "formation_energy_eV_per_atom": -1.775, "structure_is_by_analogy": true}, {"formula": "PaPu3N4", "space_group": "P2/c", "share_of_atoms": 0.167, "formation_energy_eV_per_atom": -1.671, "structure_is_from": "Alexandria"}, {"formula": "PaPuN2", "space_group": "R-3m", "share_of_atoms": 0.083, "formation_energy_eV_per_atom": -1.732, "structure_is_by_analogy": true}], "energy_above_that_mixture_meV_per_atom": 3}, "structure": {"cell": {"a": 6.151, "b": 10.649, "c": 6.163, "beta": 109.4}, "sites": [["Ce", "2a", 0, 0, 0], ["Ce", "4g", 0, 0.3354, 0], ["Pa", "4h", 0, 0.1665, 0.5], ["Pu", "2d", 0, 0.5, 0.5], ["N", "4i", 0.2287, 0, 0.7225], ["N", "8j", 0.2474, 0.326, 0.7235]], "relaxed_in": "r²SCAN", "before_relaxation": {"source": "a calculated one from the Alexandria database", "space_group": "C2/m", "cell": {"a": 6.12, "b": 10.603, "c": 6.13, "beta": 109.41}, "sites": [["Ce", "2a", 0, 0, 0], ["Ce", "4g", 0, 0.3349, 0], ["Pa", "4h", 0, 0.1669, 0.5], ["Pu", "2d", 0, 0.5, 0.5], ["N", "4i", 0.2339, 0, 0.7291], ["N", "8j", 0.2481, 0.3287, 0.7305]]}}, "notes_on_the_results": {"notes": ["Through its 6 N, each Ce shares edges with 6 Ce, 4 Pa and 2 Pu, and corners with 4 Pa and 2 Pu. Through its 6 N, Pa shares edges with 6 Ce, 3 Pa and 3 Pu, and corners with 6 Ce. Through its 6 N, Pu shares edges with 6 Ce and 6 Pa, and corners with 6 Ce.", "The formation energy is relative to fcc Ce, tetragonal Pa, distorted δ-Pu (not its usual form, antiferromagnetic in r²SCAN, unlike the real metal) and N₂ molecules.", "The relaxed crystal is itself among the listed phases, one from Alexandria."]}, "run_times": {"relaxation_and_ground_state": ["The learned potential PET-OMat, first guess at the structure, which DFT may not use (12 atoms): 11 s on 4 vCPUs (Intel Xeon).", "r²SCAN single point (12 atoms, 60 k-points, spin-polarised): 7.2 min on 4 vCPUs (Intel Xeon).", "r²SCAN single point, 24 runs (spin-polarised): from 22 s (12 atoms, 192 k-points, light settings) to 13 min (24 atoms, 96 k-points, light settings) on 16 vCPUs, summing to 89 min.", "r²SCAN relaxation, 4 runs (spin-polarised): from 6.7 min (12 atoms, 6×6×6 k-mesh, 9 steps) to 48 min (24 atoms, 256 k-points, 5 steps) on 16 vCPUs, summing to 77 min.", "r²SCAN single point with band energies (24 atoms, 256 k-points, bands at 358 k-points, spin-polarised): 18 min on 16 vCPUs (Intel Xeon).", "r²SCAN single point with density of states (24 atoms, 60 k-points, 480-point k-mesh for the density of states, spin-polarised): 12 min on 16 vCPUs (Intel Xeon).", "r²SCAN+SOC single point with density of states (24 atoms, 60 k-points, 480-point k-mesh for the density of states): 1.8 h on 16 vCPUs (Intel Xeon).", "Together these used 82 vCPU-hours."]}}